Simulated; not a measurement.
{"formula": "SrCr5Se8", "space_group": "Cm", "property": "Bader charges", "method": {"name": "r²SCAN, with Bader's analysis of the density", "program": "our DFT code", "known_error": "In our tests on over 100 crystals, our DFT code's and VASP's mean charges of an element differed by 0.01 e in the median, and by about 0.3 e at most, in perchlorates, where our DFT code's match a calculation with all the electrons."}, "notes": ["Sites are numbered by element in the order of the structure's list, and are given only where an element's atoms differ by 0.05 e or more.", "A Bader charge is not an oxidation state: in a salt it's usually smaller, and in an alloy it also counts how the atoms share the space.", "Our own script averages the atoms' charges, and gives any maximum of the density on a bond between two like atoms of a non-metal or metalloid to those atoms.", "Electrons between the atoms, as in an electride, count as an atom's unless the density has a maximum there.", "The remaining notes are on the crystal's structure and ground state.", "Without a U, r²SCAN can turn an insulating sulfide or selenide with moments into a metal, as r²SCAN did GaV₄S₈ in our tests, though most such metals had no gap in HSE06 either.", "r²SCAN can give a metal moments that are too large, or that the real one lacks, and can choose the wrong order.", "r²SCAN's large moments on Cr made several metals' volumes over 5% too large in our tests."], "structure": {"cell": {"a": 19.244, "b": 3.746, "c": 8.815, "beta": 107.01}, "sites": [["Sr", "2a", 0, 0, 0], ["Cr", "2a", 0.1212, 0, 0.4781], ["Cr", "2a", 0.1715, 0, 0.8477], ["Cr", "2a", 0.4653, 0, 0.5169], ["Cr", "2a", 0.7628, 0, 0.1884], ["Cr", "2a", 0.812, 0, 0.5618], ["Se", "2a", 0.0411, 0, 0.669], ["Se", "2a", 0.2324, 0, 0.3736], ["Se", "2a", 0.2958, 0, 0.0332], ["Se", "2a", 0.3917, 0, 0.7228], ["Se", "2a", 0.5402, 0, 0.3154], ["Se", "2a", 0.635, 0, 0.0078], ["Se", "2a", 0.7014, 0, 0.6714], ["Se", "2a", 0.8884, 0, 0.373]], "relaxed_in": "r²SCAN", "starting_structure": "a calculated one from the Alexandria database"}, "values": {"mean_charges_e": {"Sr": 1.54, "Cr": 1.23, "Se": -0.96}, "charges_of_unlike_sites_e": {"Se1": -0.98, "Se2": -0.94, "Se3": -0.82, "Se4": -1.04, "Se5": -1.08, "Se6": -1.03, "Se7": -0.94, "Se8": -0.87}, "mean_basin_volumes_Å3": {"Sr": 21.3, "Cr": 11.0, "Se": 28.4}}, "ground_state": {"method": "r²SCAN", "program": "our DFT code", "energy_above_hull_meV_per_atom": 46, "magnetic_order": "ferromagnetic"}, "notes_on_the_results": {"notes": ["The remaining notes are on the crystal's structure and ground state.", "The ground state's Fermi level lies about 0.2 eV above a gap of about 0.3 eV, with 1 electron between them for every 14 atoms."]}, "run_times": {"this_property": ["Our DFT code, r²SCAN single point with Bader charges (14 atoms, 432 k-points, spin-polarised): 2.6 min on 16 vCPUs (AMD EPYC)."]}}